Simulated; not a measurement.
{"formula": "AgNbO(SeO3)2", "space_group": "Cmcm", "property": "vacancy", "of": {"defect": "Se vacancy", "charge": 0}, "method": {"name": "r²SCAN+rVV10 supercell, relaxed in a fixed cell", "program": "dft", "known_error": "In 25 pure metals the vacancy's energy was 0.3 eV from the measured one on average and up to 1.1 eV off, and five vacancies other than O's in compounds with a gap were 0.2 to 1.1 eV too low; no alloy or metallic compound was checked, and of magnetic compounds only two oxides, whose O vacancies were 0.3 and 0.9 eV too high."}, "notes": ["Only the neutral defect was calculated, though in a crystal with a gap a charged one may cost less.", "The remaining notes are on the crystal's structure and ground state.", "r²SCAN+rVV10 puts Cu's and Ag's filled d levels too high, so such a compound's gap is typically 0.8 to 1.5 eV too narrow, and can close."], "values": {"formation_energy_with_its_atom_put_in_its_element_eV": null, "element_as": null, "change_of_net_moment_muB": null}, "structure": {"cell": {"a": 10.691, "b": 7.748, "c": 7.288}, "sites": [["Ag", "4a", 0, 0, 0], ["Nb", "4b", 0, 0.5, 0], ["Se", "8g", 0.2127, 0.2351, 0.25], ["O", "4c", 0, 0.5829, 0.25], ["O", "8g", 0.1462, 0.0406, 0.25], ["O", "16h", 0.1318, 0.3287, 0.0665]], "relaxed_in": "r²SCAN+rVV10", "starting_structure": "a measured one from the Crystallography Open Database"}, "ground_state": {"method": "r²SCAN+rVV10", "program": "dft", "energy_above_hull_meV_per_atom": 0, "magnetic_order": "none"}, "notes_on_the_results": {"notes": ["Its energy isn't settled. Of the 53 atoms over 5.0 Å away, it moves 1 by more than the 0.5 Å that is allowed. The largest such move is O's 0.63 Å, so the supercell may be too small for it, or the crystal unstable. It changes the moments of atoms over 5.0 Å away by up to 0.3 μB, so either its own holes or electrons have settled far from it, or the whole supercell has turned magnetic. In a supercell of 88 atoms that repeats every 10.6 Å, the calculation gave 3.60 eV for the vacancy, against trigonal Se (space group P3_121). That is after 0.03 eV was taken off, by an estimate, for electrons or holes that crowd the bands. The cell's net moment changed by 2.00 μB. A lone vacancy's energy in this crystal may be very different, so nothing here counts as a value. A learned potential (PET-OMat) finds the crystal itself ready to distort, which may be its own error, so DFT started from the undistorted crystal. There was no general search for other minima, and one may be lower. Four further starting structures for DFT had a new bond between two of the vacancy's anions, or one anion moved into the empty site. Those gave no clearly lower form."]}, "run_times": {"this_property": ["The learned potential PET-OMat, relaxations of a supercell with a vacancy (87 atoms, 1 defect position): 2.5 min on 16 vCPUs (AMD EPYC).", "r²SCAN+rVV10 relaxation in a fixed cell, 10 runs (4 k-points): from 21 s (88 atoms, 8 steps) to 1.9 min (87 atoms, 22 steps) on 16 vCPUs (AMD EPYC), summing to 9.4 min.", "r²SCAN+rVV10 single point, 15 runs: from 17 s (87 atoms, 4 k-points, spin-polarised) to 3.0 min (87 atoms, 16 k-points, spin-polarised) on 16 vCPUs, summing to 11 min.", "r²SCAN+rVV10 single point, 2 runs (22 atoms): 8 s (16 k-points) and 22 s (64 k-points) on 4 vCPUs (Intel Xeon).", "Together these used 6.1 vCPU-hours.", "Its runs, timed or not, include those on the perfect crystal, but not any shared ones behind its element's energy."]}}